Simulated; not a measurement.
{"formula": "Cs2Ac2ZrSe6", "space_group": "C2/m", "property": "point defect", "of": {"defect": "Cs on Ac's site"}, "method": {"name": "HSE06 supercell at one k-point, with the atoms held where r²SCAN+rVV10 left them after a search in PBEsol, and corrected for its size", "program": "VASP 6.6.1, with our DFT code for the band gap and the permittivities, and pydefect 0.10.1 for the correction", "known_error": "This sort of defect wasn't checked systematically, but donors' levels deeper than 0.1 eV were 0.3 eV from measured ones on average, and anion vacancies' 0.5 eV."}, "notes": ["Charges from +2 to −2 were calculated, in a supercell of 55 atoms whose images lie 12.9 Å apart. There, at one mean-value k-point, away from Γ, VASP relaxed 16 defect structures with PBEsol, and then, with r²SCAN+rVV10, the best at each charge that the defect held. A relaxation stops, often at its first step in the second functional, once it is predicted to gain under 4 meV more in the first or 8 meV in the second, and that gain is counted. One that runs out of steps may have up to 50 meV left. The size correction (after Kumagai and Oba) uses a static permittivity of 6.8 to 16.9 by axis.", "This Cs has no valence electron left to give once the defect's charge is −2, so at 0 and +2 the further holes are on the host's atoms. Only the nearest neighbours are listed, so longer bonds may be left out.", "The remaining notes are on the crystal's structure and ground state.", "The gap in r²SCAN+rVV10 is typically 20 to 30% too narrow, by our tests.", "With spin–orbit coupling a gap in r²SCAN+rVV10 is usually too narrow, so it needn't be nearer the real one than the gap without."], "caution": "Some of these results are doubtful; see the notes after them.", "values": {"host_band_gap_eV": 2.68, "stable_charges": [2, 0, -2], "transition_levels": [{"charges": "+2/0", "above_valence_band_eV": 0.58, "below_conduction_band_eV": 2.1}, {"charges": "0/-2", "above_valence_band_eV": 1.13, "below_conduction_band_eV": 1.55}]}, "structure": {"cell": {"a": 7.598, "b": 12.943, "c": 8.81, "beta": 107.26}, "sites": [["Cs", "4g", 0, 0.174, 0], ["Ac", "4h", 0, 0.334, 0.5], ["Zr", "2c", 0, 0, 0.5], ["Se", "4i", 0.2288, 0, 0.3124], ["Se", "8j", 0.2149, 0.149, 0.6884]], "relaxed_in": "r²SCAN+rVV10", "starting_structure": "a calculated one from the Alexandria database"}, "ground_state": {"method": "r²SCAN+rVV10", "program": "our DFT code", "energy_above_hull_meV_per_atom": 68, "magnetic_order": "none"}, "notes_on_the_results": {"notes": ["VASP then ran HSE06 on five of the defect's structures and on the perfect cell, with the atoms held. Those are the states that were stable in r²SCAN or might become so, and the hybrid hasn't tested any other charge. The valence-band top is the perfect cell's highest level, moved by r²SCAN's step from its k-point to the true top, and the gap of 2.7 eV is HSE06's by our DFT code. These values leave out spin–orbit coupling, which narrows the ground state's gap by 0.14 eV.", "As the Fermi level rises through the gap, the defect's charge goes from +2 to 0, then −2. (+2/0) lies 0.58 eV above the valence-band top and 2.10 eV below the conduction-band bottom. It takes more than one electron at once (negative U), and there the charge +1 lies 0.15 eV higher. (0/−2) lies 1.13 eV above the valence-band top and 1.55 eV below the conduction-band bottom. It takes more than one electron at once (negative U), and there the charge −1 lies 0.17 eV higher.", "Counting from the valence-band top, the study from r²SCAN+rVV10's energies, in the same gap, has (+2/0) at 0.47 eV; (0/−2) at 1.03 eV.", "At a charge of −2, it has 6 Se at 3.35 to 3.42 Å, where Ac had 6 Se at 3.10 Å. At a charge of 0, it has 6 Se at 3.34 to 3.63 Å, where Ac had 6 Se at 3.10 Å, and lies 0.7 Å off the site, and one Se atom has moved 1.2 Å away from the defect's site, and two Se have formed a bond of 2.39 Å. At a charge of +2, it has 6 Se at 3.40 to 3.76 Å and 1 Cs at 4.14 Å, where Ac had 6 Se at 3.10 Å, and lies 0.9 Å off the site, and 2 Se atoms have moved 1.1 Å away from the defect's site, and two Se have formed a bond of 2.38 Å.", "HSE06 often makes so wide a gap too narrow, by a few tenths of an eV or, in the widest, by over 2 eV, so levels may lie further from one edge or both than is given, and one just inside the true gap may be missed."]}, "run_times": {"this_property": ["Our DFT code, r²SCAN single point, 2 runs (11 atoms): 26 s (3×3×3 k-mesh) and 26 s (100 k-points) on 4 vCPUs.", "Our DFT code, r²SCAN single point with band energies (11 atoms, 3×3×3 k-mesh, bands at 77 k-points): 9 s on 16 vCPUs (AMD EPYC).", "Our DFT code, r²SCAN single point with band energies, 2 runs (11 atoms): 16 s (3×3×3 k-mesh, bands at 10 k-points) and 47 s (48 k-points, bands at 4 k-points) on 4 vCPUs.", "Our DFT code, HSE06 single point with band energies (11 atoms, 3×3×3 k-mesh, bands at 3 k-points): 99 s on 32 vCPUs (AMD EPYC).", "Our DFT code, r²SCAN DFPT Γ-point phonons, permittivity and Born charges with their ground state (11 atoms, 45 k-points, 144-point k-mesh for the field's response in a reduced basis): 19 min on 16 vCPUs (Intel Xeon).", "pydefect, finite-size charge corrections, 21 runs: 2 to 3 s each on 4 vCPUs (AMD EPYC), summing to 47 s.", "Its runs, timed or not, include those on the perfect crystal, and the semilocal search for the defect's structures."]}}